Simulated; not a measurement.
{"material": "amorphous SiO₂/largely crystalline HfO₂ with an oxide layer of 50% Gd and 50% Ta", "family": "dipole layers between amorphous silica and largely crystalline hafnia", "design": {"dopant": "Gd", "codopant": "Ta", "share": 50}, "added_cations_1e14_per_cm2": {"Gd": 3.63, "Ta": 3.63}, "method": "Learned potentials made this structure. NEP89 quenched the two films, and PET-MAD relaxed them, and then, with every mass set to 25 u, melted the middle of the stack at 5000 K, held it at 3200 K for 4.5 ps, cooled it to 1400 K in 9 ps and then to 100 K, and relaxed it. r²SCAN in VASP at 420 eV (PAW, Γ point, dipole correction) then relaxed it for up to 12 steps, towards 0.12 eV/Å. Atoms tagged 0 stayed where the potentials put them, and those tagged 2 moved as one body. A threshold shift is the vacuum step of a blank, which is the same stack with a layer of HfO₂, less this stack's. The learned potential is poor for open 4f shells, so it melted Y in place of Gd, and only the DFT relaxation tells the two apart. There Gd is trivalent, with its 4f electrons held in the core, so their levels are left out of the gap. Our DFT code has no PAW file of Eu, Gd or Yb with 4f in the core, so VASP calculated these cells. The undoped ones are our DFT code's.", "check_against_measurements": "This method missed its check: for six elements, differences between mean shifts were 0.32 V off, where 0.25 was allowed and predicting no change gives 0.44. That supports a large change's direction, and not its size. The other quantities are unchecked. Measured with Gd alone, in other stacks: about −0.35 V from a cap of unknown dose, though +0.11 V without the gate's silicon overlayer (Caraveo-Frescas et al., Applied Physics Letters, 2012).", "limits": "There is no silicon channel, gate metal or fixed charge, and the layer was put at the interface by hand. The potentials have no explicit long-range electrostatics. PET-MAD's energies favour large dipoles more than r²SCAN's do, so it probably exaggerates differences between layers. The slab's free faces can set its gap. The melt's height is fixed by an assumed volume for each oxide, which the added thickness mostly repeats.", "note": "This is one small glass. Its step scatters from glass to glass by 0.6 to 1.2 V, depending on the layer, so only the mean of many is a prediction. A state's shares are of its weight inside VASP's PAW spheres, and another division would give other shares.", "zero_of_the_shifts": "The blank only adds HfO₂ to HfO₂, which should shift nothing, yet its vacuum step lies 0.26 ± 0.05 V from that of the stack with no layer, for an unknown cause. So the zero of these shifts is unsure by about that much, and those from the blank were mostly more negative than the measured ones. This layer's mean shift is negative from the blank and positive from the stack with no layer, so the calculation doesn't show which way it moves a threshold.", "threshold_shift_of_all_cells_V": {"mean": -0.164, "standard_error": 0.07, "cells": 128, "mean_from_the_stack_with_no_layer": 0.1}, "r2SCAN": {"vacuum_step_hafnia_less_silica_eV": -2.017, "slab_gap_eV": 3.446, "highest_filled_state_shares": {"Si": 0.0, "O": 0.94, "Hf": 0.02, "Gd": 0.03, "Ta": 0.01}, "lowest_empty_state_shares": {"Si": 0.0, "O": 0.15, "Hf": 0.3, "Gd": 0.0, "Ta": 0.55}, "threshold_shift_V": 0.39, "largest_force_left_eV_per_angstrom": 0.618, "dopants": {"Gd": {"effective_coordination_number": 4.59, "oxygen_bond_angstrom": 2.249, "share_of_its_oxygens_on_Si": 0.41, "share_of_its_oxygens_on_Hf": 0.47}, "Ta": {"effective_coordination_number": 5.62, "oxygen_bond_angstrom": 2.001, "share_of_its_oxygens_on_Si": 0.0, "share_of_its_oxygens_on_Hf": 0.81}}, "Si_O_Si_bridges": 43, "oxygens_on_one_Si": 10, "O_O_bonds": 0}, "structure_from_the_learned_potentials": {"cell_angstrom": [10.5, 10.5, 29.0], "elements": "Si Si O O Si O O Si O Si Si Si O O O O Si Si O O O O Si O O O O O Si O Si O O O O O Si O Si O Si O O O O O O O O O Si O Si Si Si Si O Si O O O O O Si Si O O O O O O Si O O O O O O Hf O O O O O Hf O O Hf O Hf O O Hf O O O Hf Hf O Hf Hf O O Hf O O O O Hf Hf O Hf Hf Hf O O O O Hf O O O O O O O Hf O Hf Hf O O Hf O O O O Hf Hf Hf O Hf O O O O O O O Gd Ta O O O O O Gd Ta O O Gd Ta O O Ta Gd O O", "tags": "100111101110010111010010101001011010100111000111111010001110000100111010112212212112222221111121121222211212222121211112221111112122212121211122111111111111111111111111", "positions_angstrom": [[7.176, 4.385, 12.048], [10.06, 7.42, 6.112], [2.42, 7.739, 7.251], [3.696, 8.214, 9.602], [7.651, 2.788, 16.915], [0.595, 3.413, 9.308], [6.073, 5.889, 9.676], [6.4, 3.985, 6.659], [5.824, 10.374, 10.47], [1.745, 1.367, 11.696], [9.188, 1.519, 11.556], [7.18, 6.887, 5.806], [9.618, 8.591, 7.164], [4.329, 8.967, 12.096], [2.889, 2.609, 8.175], [0.724, 9.458, 9.814], [0.46, 3.72, 10.902], [7.382, 4.937, 9.322], [6.654, 5.325, 5.716], [0.28, 5.298, 11.148], [2.307, 5.9, 5.455], [6.117, 7.909, 5.075], [4.898, 5.361, 10.685], [0.992, 3.598, 6.649], [4.115, 4.233, 9.837], [8.722, 7.001, 5.246], [9.772, 7.656, 10.984], [6.251, 1.048, 8.222], [8.091, 9.01, 7.529], [7.219, 3.505, 13.364], [3.432, 8.661, 8.101], [2.442, 0.856, 10.322], [0.191, 0.988, 11.318], [0.709, 1.144, 8.096], [5.53, 4.749, 12.085], [4.889, 4.062, 7.228], [9.377, 6.123, 10.982], [2.571, 5.163, 7.929], [4.986, 8.916, 5.7], [1.913, 7.973, 11.568], [1.601, 0.134, 9.098], [0.117, 9.368, 12.687], [0.806, 8.001, 5.208], [0.138, 6.085, 6.873], [6.625, 2.439, 6.078], [5.341, 0.701, 12.935], [8.136, 1.16, 10.381], [8.214, 5.661, 12.062], [9.55, 3.135, 11.57], [8.74, 5.771, 9.521], [3.451, 7.956, 11.169], [2.778, 10.134, 8.094], [0.476, 8.697, 11.284], [1.266, 2.675, 7.984], [3.678, 4.028, 8.295], [6.469, 0.862, 6.598], [3.929, 6.431, 11.35], [5.709, 9.896, 12.009], [2.366, 0.712, 13.039], [7.447, 4.266, 7.858], [7.717, 10.283, 6.542], [4.834, 8.659, 7.307], [3.55, 8.438, 5.014], [7.019, 0.335, 9.513], [1.484, 5.181, 6.703], [7.299, 7.582, 7.292], [1.704, 3.022, 11.722], [7.839, 9.524, 9.018], [0.726, 3.954, 16.805], [5.354, 0.035, 5.673], [6.974, 9.196, 12.66], [2.321, 7.546, 5.636], [2.103, 8.843, 19.772], [3.04, 6.298, 18.461], [3.532, 4.404, 23.935], [5.977, 7.899, 23.983], [7.807, 7.855, 20.363], [6.297, 6.147, 22.171], [7.414, 0.899, 22.451], [8.013, 1.697, 15.789], [3.576, 6.144, 21.975], [10.007, 0.671, 19.8], [4.75, 7.894, 20.175], [8.83, 9.646, 21.974], [7.414, 4.398, 22.457], [8.784, 7.899, 23.932], [3.53, 0.9, 23.926], [2.165, 7.896, 22.452], [5.972, 0.894, 23.976], [8.25, 5.985, 19.675], [4.672, 1.302, 19.597], [0.715, 1.725, 15.071], [8.334, 9.756, 19.772], [9.724, 9.004, 18.55], [8.778, 0.901, 23.927], [8.637, 6.392, 17.805], [9.652, 7.891, 16.728], [10.078, 6.146, 23.56], [1.202, 8.886, 17.003], [2.165, 4.398, 22.457], [4.83, 9.645, 23.554], [6.296, 2.649, 22.168], [1.05, 9.647, 22.173], [6.327, 2.562, 19.492], [4.832, 3.841, 19.952], [5.976, 4.394, 23.986], [0.063, 4.578, 14.144], [8.824, 2.652, 21.974], [4.827, 6.145, 23.562], [2.162, 0.899, 22.455], [3.575, 2.655, 21.976], [1.323, 4.842, 18.63], [7.417, 7.896, 22.456], [9.624, 2.702, 19.958], [1.046, 6.146, 22.166], [7.477, 1.084, 20.392], [7.595, 4.126, 20.346], [6.769, 9.783, 18.548], [6.685, 5.981, 16.759], [8.782, 4.404, 23.932], [3.578, 9.644, 21.97], [1.045, 2.647, 22.165], [1.028, 2.855, 19.411], [0.903, 6.428, 17.334], [2.532, 4.539, 20.347], [2.996, 3.35, 17.982], [0.986, 10.165, 18.746], [7.978, 4.246, 16.274], [10.077, 9.646, 23.562], [4.418, 5.966, 19.859], [0.727, 7.895, 23.982], [0.721, 0.899, 23.984], [4.827, 2.647, 23.561], [3.709, 1.906, 15.333], [0.725, 4.395, 23.983], [10.05, 4.882, 19.641], [3.534, 7.898, 23.925], [3.939, 9.668, 19.844], [10.076, 2.648, 23.559], [5.78, 9.05, 17.019], [2.583, 6.695, 15.376], [3.996, 0.207, 14.343], [6.301, 9.646, 22.163], [8.824, 6.149, 21.974], [5.56, 5.098, 15.445], [7.248, 3.806, 10.502], [6.148, 2.722, 17.53], [5.695, 10.205, 15.442], [7.348, 7.873, 16.272], [4.626, 3.841, 14.24], [2.793, 7.683, 16.921], [10.385, 6.999, 15.112], [2.365, 0.852, 20.282], [8.744, 1.194, 13.066], [1.744, 1.045, 17.466], [4.822, 7.295, 16.817], [7.71, 10.254, 14.395], [3.138, 2.635, 19.725], [9.403, 9.531, 15.56], [2.573, 4.135, 15.082], [9.12, 3.04, 14.369], [1.015, 5.455, 15.432], [2.961, 9.27, 15.184], [8.471, 2.579, 18.348], [1.994, 2.463, 16.197], [0.84, 9.874, 14.602], [6.248, 5.859, 18.785], [3.856, 9.355, 17.835]]}, "structure_after_r2SCAN": {"cell_angstrom": [10.5, 10.5, 29.0], "elements": "Si Si O O Si O O Si O Si Si Si O O O O Si Si O O O O Si O O O O O Si O Si O O O O O Si O Si O Si O O O O O O O O O Si O Si Si Si Si O Si O O O O O Si Si O O O O O O Si O O O O O O Hf O O O O O Hf O O Hf O Hf O O Hf O O O Hf Hf O Hf Hf O O Hf O O O O Hf Hf O Hf Hf Hf O O O O Hf O O O O O O O Hf O Hf Hf O O Hf O O O O Hf Hf Hf O Hf O O O O O O O Gd Ta O O O O O Gd Ta O O Gd Ta O O Ta Gd O O", "tags": "100111101110010111010010101001011010100111000111111010001110000100111010112212212112222221111121121222211212222121211112221111112122212121211122111111111111111111111111", "positions_angstrom": [[7.142, 4.493, 12.011], [10.06, 7.42, 6.112], [2.42, 7.739, 7.251], [3.645, 8.176, 9.592], [7.44, 3.249, 16.789], [0.576, 3.459, 9.261], [6.006, 5.957, 9.598], [6.4, 3.985, 6.659], [5.791, 10.261, 10.414], [1.687, 1.469, 11.612], [9.151, 1.624, 11.496], [7.18, 6.887, 5.806], [9.618, 8.591, 7.164], [4.286, 8.882, 12.058], [2.889, 2.609, 8.175], [0.716, 9.484, 9.753], [0.426, 3.812, 10.833], [7.334, 5.0, 9.285], [6.654, 5.325, 5.716], [0.257, 5.393, 11.065], [2.307, 5.9, 5.455], [6.117, 7.909, 5.075], [4.849, 5.422, 10.626], [0.992, 3.598, 6.649], [4.122, 4.222, 9.834], [8.722, 7.001, 5.246], [9.704, 7.736, 10.923], [6.251, 1.048, 8.222], [8.091, 9.01, 7.529], [7.186, 3.612, 13.313], [3.432, 8.661, 8.101], [2.445, 0.888, 10.302], [0.149, 1.134, 11.144], [0.709, 1.144, 8.096], [5.526, 4.935, 12.044], [4.889, 4.062, 7.228], [9.341, 6.2, 10.917], [2.571, 5.163, 7.929], [4.986, 8.916, 5.7], [1.822, 8.028, 11.576], [1.608, 0.158, 9.079], [0.002, 9.534, 12.537], [0.806, 8.001, 5.208], [0.138, 6.085, 6.873], [6.625, 2.439, 6.078], [5.159, 0.749, 12.762], [8.039, 1.224, 10.398], [8.184, 5.761, 12.003], [9.511, 3.251, 11.508], [8.692, 5.837, 9.469], [3.352, 7.933, 11.148], [2.778, 10.134, 8.094], [0.407, 8.767, 11.211], [1.266, 2.675, 7.984], [3.678, 4.028, 8.295], [6.469, 0.862, 6.598], [3.756, 6.379, 11.307], [5.599, 9.879, 11.974], [2.26, 0.844, 12.984], [7.447, 4.266, 7.858], [7.717, 10.283, 6.542], [4.834, 8.659, 7.307], [3.55, 8.438, 5.014], [6.992, 0.327, 9.514], [1.484, 5.181, 6.703], [7.299, 7.582, 7.292], [1.677, 3.125, 11.656], [7.893, 9.564, 9.014], [0.569, 4.289, 16.625], [5.354, 0.035, 5.673], [6.863, 9.284, 12.71], [2.321, 7.546, 5.636], [1.987, 9.281, 19.69], [2.78, 6.751, 18.253], [3.335, 4.874, 23.751], [5.78, 8.368, 23.799], [7.636, 8.329, 20.199], [6.1, 6.616, 21.987], [7.217, 1.368, 22.267], [7.857, 2.136, 15.715], [3.379, 6.613, 21.791], [9.859, 1.119, 19.642], [4.591, 8.317, 19.992], [8.634, 10.116, 21.79], [7.218, 4.867, 22.273], [8.588, 8.369, 23.748], [3.334, 1.369, 23.742], [1.969, 8.365, 22.269], [5.775, 1.364, 23.792], [8.011, 6.435, 19.535], [4.508, 1.755, 19.492], [0.627, 2.08, 14.87], [8.231, 10.222, 19.638], [9.624, 9.42, 18.454], [8.582, 1.37, 23.743], [8.386, 6.918, 17.704], [9.559, 8.286, 16.683], [9.882, 6.616, 23.376], [1.161, 9.18, 17.027], [1.969, 4.868, 22.273], [4.634, 10.114, 23.37], [6.099, 3.118, 21.985], [0.854, 10.117, 21.989], [6.143, 3.012, 19.35], [4.628, 4.313, 19.771], [5.779, 4.863, 23.802], [-0.282, 5.157, 14.075], [8.628, 3.122, 21.791], [4.631, 6.615, 23.378], [1.965, 1.368, 22.271], [3.378, 3.124, 21.792], [1.049, 5.242, 18.457], [7.22, 8.366, 22.272], [9.425, 3.131, 19.796], [0.85, 6.616, 21.982], [7.331, 1.552, 20.242], [7.358, 4.592, 20.196], [6.69, 10.312, 18.424], [6.539, 6.477, 16.61], [8.586, 4.874, 23.748], [3.382, 10.114, 21.786], [0.848, 3.117, 21.981], [0.827, 3.296, 19.227], [0.389, 6.656, 17.166], [2.32, 5.008, 20.155], [2.84, 3.748, 17.789], [0.862, 10.588, 18.639], [7.741, 4.74, 16.23], [9.881, 10.116, 23.378], [4.177, 6.409, 19.646], [0.53, 8.364, 23.798], [0.525, 1.368, 23.8], [4.631, 3.117, 23.377], [3.575, 2.361, 15.124], [0.529, 4.864, 23.799], [9.803, 5.29, 19.479], [3.338, 8.367, 23.741], [3.819, 10.117, 19.722], [9.88, 3.117, 23.375], [5.725, 9.571, 16.931], [2.497, 7.053, 15.337], [3.924, 0.599, 14.278], [6.105, 10.115, 21.979], [8.628, 6.618, 21.79], [5.386, 5.646, 15.282], [7.187, 3.89, 10.479], [5.931, 3.156, 17.402], [5.602, 10.706, 15.367], [7.241, 8.4, 16.092], [4.411, 4.344, 14.121], [2.835, 8.205, 16.731], [10.491, 7.705, 14.949], [2.177, 1.288, 20.1], [8.781, 1.323, 13.026], [1.584, 1.41, 17.29], [4.792, 7.79, 16.746], [7.646, 10.464, 14.357], [2.955, 3.098, 19.545], [9.39, 10.013, 15.616], [2.314, 4.56, 14.867], [9.144, 3.264, 14.278], [0.833, 5.91, 15.308], [2.971, 9.627, 15.169], [8.246, 3.032, 18.23], [1.85, 2.843, 16.025], [0.758, 9.979, 14.463], [6.038, 6.297, 18.62], [3.824, 9.877, 17.736]]}, "run_times": ["melt and quench of 2 cells with the learned potential PET-MAD, 64 runs (168 atoms): 2,312 to 5,656 s each on 4 vCPUs (AMD EPYC, Intel Xeon).", "r²SCAN relaxation in VASP, 128 runs (168 atoms): 1,260 to 5,704 s each on 16 vCPUs (AMD EPYC, Intel Xeon).", "HSE06 single point in VASP, 4 runs (168 atoms): 2,047 to 4,325 s each on 16 vCPUs (AMD EPYC)."]}